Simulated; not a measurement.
{"formula": "SrAl4O7", "space_group": "C2/c", "property": "point defect", "of": {"defect": "O vacancy", "site": ["O", "4e", 0, 0.475, 0.25]}, "method": {"name": "HSE06 supercell at one k-point, with the atoms held where r²SCAN left them after a search in PBEsol, and corrected for its size", "program": "VASP 6.6.1, with our DFT code for the band gap and the permittivities, and pydefect 0.10.1 for the correction", "known_error": "Seven anion vacancies' levels were 0.5 eV from measured ones on average."}, "notes": ["Only the nearest neighbours are listed, so longer bonds may be left out.", "The remaining notes are on the crystal's structure and ground state.", "The gap in r²SCAN is typically 20 to 30% too narrow, by our tests."], "caution": "Some of these results are doubtful; see the notes after them.", "structure": {"cell": {"a": 13.059, "b": 9.03, "c": 5.549, "beta": 106.18}, "sites": [["Sr", "4e", 0, 0.1894, 0.25], ["Al", "8f", 0.1215, 0.4402, 0.7654], ["Al", "8f", 0.1685, 0.0867, 0.7942], ["O", "4e", 0, 0.475, 0.25], ["O", "8f", 0.119, 0.0377, 0.045], ["O", "8f", 0.1249, 0.259, 0.6704], ["O", "8f", 0.1903, 0.445, 0.0971]], "relaxed_in": "r²SCAN", "starting_structure": "a measured one from the Crystallography Open Database"}, "values": {"host_band_gap_eV": 5.55, "stable_charges": [2, 0], "further_charges_may_be_stable": true, "transition_levels": [{"charges": "+2/0", "above_valence_band_eV": 3.09, "below_conduction_band_eV": 2.46}]}, "ground_state": {"method": "r²SCAN", "program": "our DFT code", "energy_above_hull_meV_per_atom": 13, "magnetic_order": "none"}, "notes_on_the_results": {"notes": ["Charges from +2 to 0 were calculated, in a supercell of 96 atoms whose images lie 10.6 Å apart. There, at one mean-value k-point, away from Γ, VASP relaxed ten defect structures with PBEsol, and then, with r²SCAN, the best at each charge that the defect held. A relaxation stops, often at its first step in the second functional, once it is predicted to gain under 4 meV more in the first or 8 meV in the second, and that gain is counted. One that runs out of steps may have up to 50 meV left. The size correction (after Kumagai and Oba) uses a static permittivity of 5.8 to 9.1 by axis. Of three sites it is on the one that is lowest at a charge of +2, by 1.43 and 1.96 eV in PBEsol. Its other charges were started only there, and on another site its levels may differ. Of the four sites that O has, only three were calculated.", "VASP then ran HSE06 on three of the defect's structures and on the perfect cell, with the atoms held. Those are the states that were stable in r²SCAN or might become so, and the hybrid hasn't tested any other charge. The valence-band top is the perfect cell's highest level, moved by r²SCAN's step from its k-point to the true top, and the gap of 5.5 eV is HSE06's by our DFT code.", "As the Fermi level rises through the gap, the defect's charge goes from +2 to 0. (+2/0) lies 3.09 eV above the valence-band top and 2.46 eV below the conduction-band bottom. It takes more than one electron at once (negative U), and there the charge +1 lies 0.60 eV higher. No negative state was found to be stable in the gap.", "Counting from the valence-band top, the study from r²SCAN's energies, in the same gap, has (+2/0) at 3.08 eV.", "At a charge of +2, one Al atom nearby moves 1.0 Å away from the site, and then has 4 O at 1.69 to 1.90 Å, while one other Al atom moves 1.0 Å away from the site. At a charge of 0, its 2 nearest Al (at first 1.74 Å away) move about 0.15 Å inwards.", "No run was made at a negative charge, since the search stops where PBEsol shows no level of the defect's own for more electrons, so such a state isn't ruled out.", "HSE06 often makes so wide a gap too narrow, by a few tenths of an eV or, in the widest, by over 2 eV, so levels may lie further from one edge or both than is given, and one just inside the true gap may be missed."]}, "run_times": {"this_property": ["Our DFT code, r²SCAN single point (24 atoms, 32 k-points): 7 s on 4 vCPUs (AMD EPYC 9R45).", "Our DFT code, HSE06 single point (24 atoms, 24 k-points): 47 s on 16 vCPUs (AMD EPYC).", "Our DFT code, r²SCAN single point with band energies (24 atoms, 60 k-points, bands at 4 k-points): 12 s on 4 vCPUs (AMD EPYC).", "Our DFT code, r²SCAN DFPT Γ-point phonons, permittivity and Born charges with their ground state (24 atoms, 32 k-points, further k-points of its own for the field's response): 2.1 min on 4 vCPUs (Intel Xeon 6975P-C).", "pydefect, finite-size charge corrections, 10 runs: 2 to 3 s each on 4 vCPUs, summing to 23 s.", "Its runs, timed or not, include those on the perfect crystal, and the semilocal search for the defect's structures."]}}